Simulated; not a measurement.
{"formula": "C16H10Br2F4N6O2", "space_group": "P-1", "property": "effective masses", "method": {"name": "r²SCAN+rVV10 without spin–orbit coupling or phonons, as the bare bands' conductivity masses, averaged over each edge's carriers at 300 K", "program": "The DFT code and BoltzTraP2 26.3.1"}, "notes": ["A carrier's mass is the harmonic mean over directions.", "The distance to the next band is the least at one k-point, among the states within 0.1 eV of the edge.", "Values are capped at 50 mₑ. A heavier mass is only rough, and the interpolation's noise can make it far too light.", "Coordinates of k are in the reciprocal axes of the conventional cell.", "The remaining notes are on the crystal's structure and ground state.", "In a crystal of molecules, the gap in r²SCAN+rVV10 was typically 35 to 45% narrower than by G₀W₀ in our tests."], "values": {"electron_mass_mₑ": 3.5, "electron_masses_by_direction_mₑ": {"at 2° from a": 1.5, "at 9° from the normal to the ac plane": 6.6, "normal to the ab plane": "over 50"}, "electron_density_of_states_mass_mₑ": 3.4, "effective_density_of_conduction_states_at_300_K_per_cm3": 1.6e+20, "conduction_bottom_at": "zone-boundary point k = (0, 0.5, −0.5)", "distance_to_the_next_conduction_band_eV": 0.15, "hole_mass_mₑ": 4.6, "hole_masses_by_direction_mₑ": {"along b": 1.6, "at 25° from the normal to the bc plane": 22, "at 11° from [111]": "over 50"}, "hole_density_of_states_mass_mₑ": 7.2, "effective_density_of_valence_states_at_300_K_per_cm3": 4.8e+20, "valence_top_at": "zone-boundary point k = (0.5, 0, 0)", "distance_to_the_next_valence_band_eV": 0.01}, "structure": {"cell": {"a": 4.987, "b": 5.652, "c": 16.213, "alpha": 98.03, "beta": 91.61, "gamma": 104.33}, "sites": [["C", "2i", -0.0033, 0.0555, 0.4201], ["C", "2i", 0.0529, 0.6241, 0.8689], ["C", "2i", 0.1538, 0.4355, 0.8269], ["C", "2i", 0.1398, 0.8304, 0.5194], ["C", "2i", 0.1382, 0.8845, 0.4385], ["C", "2i", 0.1781, 0.4344, 0.0742], ["C", "2i", 0.36, 0.9068, 0.8091], ["C", "2i", 0.4589, 0.718, 0.7664], ["H", "2i", 0.0687, 0.2457, 0.8361], ["H", "2i", 0.1832, 0.0731, 0.0541], ["H", "2i", 0.4287, 0.2708, 0.0011], ["H", "2i", 0.4473, 0.0976, 0.8016], ["H", "2i", 0.3761, 0.2408, 0.2756], ["O", "2i", 0.2718, 0.6507, 0.0619], ["N", "2i", 0.1548, 0.8601, 0.8596], ["N", "2i", 0.2708, 0.2437, 0.0406], ["N", "2i", 0.3566, 0.4824, 0.7747], ["Br", "2i", 0.328, 0.7377, 0.3562], ["F", "2i", -0.0152, 0.1096, 0.3429], ["F", "2i", 0.2757, 0.67, 0.5407]], "relaxed_in": "r²SCAN+rVV10", "starting_structure": "a measured one from the Crystallography Open Database"}, "ground_state": {"method": "r²SCAN+rVV10", "program": "dft", "energy_above_hull_meV_per_atom": 302, "magnetic_order": "none"}, "notes_on_the_results": {"notes": ["Electrons, whose edge lies at the zone-boundary point k = (0, 0.5, −0.5): 1.46 mₑ at 2° from a, 6.59 at 9° from the normal to the ac plane and 69 normal to the ab plane, with a harmonic mean of 3.52. Their density-of-states mass, with all bands and valleys, is 3.42 mₑ. At the edge's own wavevector, the next band lies 0.26 eV higher. Among the states within 0.1 eV of the edge, that vertical distance falls to about 0.15 eV.", "Holes, whose edge lies at the zone-boundary point k = (0.5, 0, 0): 1.65 mₑ along b, 22.0 at 25° from the normal to the bc plane and 130 at 11° from [111], with a harmonic mean of 4.55. Their density-of-states mass, with all bands and valleys, is 7.17 mₑ. At the edge's own wavevector, the next band lies 0.13 eV lower. Among the states within 0.1 eV of the edge, that vertical distance falls to about 0.01 eV.", "The remaining notes are on the crystal's structure and ground state.", "Its volume ends 8% smaller than in the measured structure from which it began. The calculation leaves out thermal and zero-point expansion."], "on_the_method": {"known_error": "We have no test on crystals of molecules or on bands as narrow as its electrons' and holes', whose masses depend strongly on the functional, and whose real carriers often hop as small polarons."}}, "run_times": {"this_property": ["r²SCAN+rVV10 single point with band energies, 5 runs (40 atoms, 24 k-points): from 13 s (bands at 71 k-points) to 35 s (bands at 320 k-points) on 16 vCPUs (AMD EPYC), summing to 2.2 min.", "BoltzTraP2, band interpolation and Boltzmann transport (40 atoms, 5 bands, 512 irreducible k-points): 5 s on 4 vCPUs (Intel Xeon).", "Together these used 35 vCPU-minutes."]}}